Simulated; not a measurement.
{"formula": "CuHg2AlS4", "space_group": "I-4", "property": "point defect", "of": {"defect": "Mn on Cu's site"}, "method": {"name": "HSE06 supercell at one k-point, with the atoms held where r²SCAN left them after a search in PBEsol, and corrected for its size", "program": "VASP 6.6.1, with our DFT code for the band gap and the permittivities, and pydefect 0.10.1 for the correction", "known_error": "Twelve levels of V to Ni in five semiconductors, none an oxide or halide, lay 0.2 eV too near the valence band on average and up to 0.75."}, "notes": ["Charges from +4 to 0 were calculated, in a supercell of 48 atoms whose images lie 10.5 Å apart. There, at one mean-value k-point, away from Γ, VASP relaxed 23 defect structures with PBEsol, and then, with r²SCAN, the best at each charge that the defect held. A relaxation stops, often at its first step in the second functional, once it is predicted to gain under 4 meV more in the first or 8 meV in the second, and that gain is counted. One that runs out of steps may have up to 50 meV left. The size correction (after Kumagai and Oba) uses a static permittivity of 14.1 to 19.0 by axis, from our DFT code's perturbation theory with r²SCAN. That functional gives this crystal a direct gap of only 0.50 eV, so the permittivity is a rough one, from a coarse k-mesh that avoids the points of high symmetry.", "Where Mn has a partly filled d or f shell, its levels are less sure, since its structures and spins come from semilocal functionals, and a hybrid too can misplace such a shell.", "Only the nearest neighbours are listed, so longer bonds may be left out.", "The remaining notes are on the crystal's structure and ground state.", "r²SCAN puts Cu's and Ag's filled d levels too high, so such a compound's gap is typically 0.6 to 1.1 eV too narrow, and can close."], "caution": "Some of these results are doubtful; see the notes after them.", "values": {"host_band_gap_eV": 1.33, "stable_charges": [1, 0], "further_charges_may_be_stable": true, "transition_levels": [{"charges": "+1/0", "above_valence_band_eV": null, "below_conduction_band_eV": null}]}, "structure": {"cell": {"a": 5.648, "c": 10.938}, "sites": [["Cu", "2a", 0, 0, 0], ["Hg", "2b", 0, 0, 0.5], ["Hg", "2c", 0, 0.5, 0.25], ["Al", "2d", 0, 0.5, 0.75], ["S", "8g", 0.2057, 0.2531, 0.8745]], "relaxed_in": "r²SCAN", "starting_structure": "a calculated one from the Alexandria database"}, "ground_state": {"method": "r²SCAN", "program": "our DFT code", "energy_above_hull_meV_per_atom": 16, "magnetic_order": "none"}, "notes_on_the_results": {"notes": ["VASP then ran HSE06 on four of the defect's structures and on the perfect cell, with the atoms held. Those are the states that were stable in r²SCAN or might become so, with any other spin that lay lowest in PBEsol but that neither of the two could hold, and the hybrid hasn't tested any other charge. The valence-band top is the perfect cell's highest level, moved by r²SCAN's step from its k-point to the true top, and the gap of 1.3 eV is HSE06's by our DFT code. These values leave out spin–orbit coupling, which narrows the ground state's gap by 0.03 eV.", "As the Fermi level rises through the gap, the defect's charge goes from +1 to 0. (+1/0) isn't settled: at a charge of 0, a further electron may well be held like the one before it, but this method can't show by how much. It isn't known whether the defect can turn negative.", "Counting from the valence-band top, the study from r²SCAN's energies, in the same gap, has (+1/0) not settled.", "At a charge of +1, with five unpaired electrons and 98% of the atoms' spin on one Mn, it has 4 S at 2.41 Å, where Cu had 4 S at 2.30 Å.", "In HSE06 some of the charge is in a band at a charge of +3 and 0, so those are left out.", "These further numbers aren't settled. A state at a charge of +4 isn't counted, since a carrier is held only weakly or loosely, and a distortion that wasn't calculated might trap it. A state at a charge of 0 isn't counted, since some of the charge is in a band. If they are counted, then by HSE06's own states, at +4, +3, +1 and 0, (+4/+1) lies 0.11 eV above the valence-band top, and (+1/0) lies 0.82 eV inside the conduction band. The energy of so spread an electron depends on the cell. At its one k-point, the perfect crystal's lowest empty level lies 1.00 eV above the conduction-band bottom, and the electron gains up to 0.12 eV by exchange with itself. The energy of so spread a hole depends on the cell. At its one k-point, the perfect crystal's highest filled level lies 0.08 eV below the valence-band top, and the hole gains up to 0.12 eV by exchange with itself."]}, "run_times": {"this_property": ["Our DFT code, r²SCAN single point (8 atoms, 4×4×4 k-mesh): 11 s on 4 vCPUs (Intel Xeon Platinum 8259CL).", "Our DFT code, HSE06 single point with band energies (8 atoms, 5×5×5 k-mesh, bands at 1 k-point): 36 s on 16 vCPUs (AMD EPYC).", "Our DFT code, r²SCAN single point with band energies (8 atoms, 5×5×5 k-mesh, bands at 4 k-points): 7 s on 4 vCPUs (Intel Xeon).", "Our DFT code, r²SCAN DFPT permittivity and Born charges with their ground state (8 atoms, 4×4×4 k-mesh): 10 min on 4 vCPUs (Intel Xeon Platinum 8259CL).", "Our DFT code, r²SCAN DFPT Γ-point phonons with their ground state (8 atoms, 4×4×4 k-mesh): 30 min on 4 vCPUs (Intel Xeon Platinum 8259CL).", "pydefect, finite-size charge corrections, 28 runs: 2 to 5 s each on 4 vCPUs, summing to 90 s.", "Its runs, timed or not, include those on the perfect crystal, and the semilocal search for the defect's structures."]}}